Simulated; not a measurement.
{"formula": "Ca2SiO4", "space_group": "Pnma", "property": "orbital make-up of the electronic states", "method": {"name": "r²SCAN, with Löwdin's projections of the states", "program": "our DFT code", "known_error": "In our tests on 61 crystals, our DFT code and VASP agreed within 0.05 eV on a centre and 1 point on a share nine times in ten, but another choice of orbitals often changes a share by 10 to 60% of itself, and typically moves a centre by 0.1 eV, or by 0.3 for an early metal's d and 0.7 for a metal's p."}, "notes": ["Our DFT code projects the states on free atoms' orbitals, made orthogonal by Löwdin's method, and our own script averages over energy, so counts and shares are approximate.", "A shell's centre is the mean energy of the middle 80% of its filled states, over all its element's atoms, and its marks are the means around their 10% and 90% points. Its count includes its share of the bonds, so a formally empty shell has one too.", "What a shell has below the lowest energy that is counted, as in the 2s bands of N, O and F, is left out, so its count can be short.", "Energies are from the valence-band top, and states are counted down to −12 eV. A shell may have gaps between its marks, so its centre is a mean and needn't be a level. Weight in a distant band can pull a mark far out, and the centre too.", "The shares of the highest filled and the lowest empty state are means over any states that are degenerate with them. Those within 0.3 eV can differ, since a flatter band nearby can outweigh that state.", "The empty d shell of Ca is projected on for the shares, and not for the counts.", "The d shell of Ca is wide enough to take in part of the neighbours' states, so its weight in the filled states can be too high.", "The remaining notes are on the crystal's structure and ground state.", "The gap in r²SCAN is typically 20 to 30% too narrow, by our tests."], "caution": "Some of these results are doubtful; see the notes after them.", "structure": {"cell": {"a": 9.697, "b": 7.016, "c": 5.345}, "sites": [["Ca", "4a", 0, 0, 0], ["Ca", "4c", 0.1509, 0.25, 0.4906], ["Si", "4c", 0.3211, 0.25, 0.9918], ["O", "4c", 0.1527, 0.25, 0.9493], ["O", "4c", 0.3653, 0.25, 0.2894], ["O", "8d", 0.1181, 0.561, 0.3562]], "relaxed_in": "r²SCAN", "starting_structure": "a calculated one from the Materials Project"}, "values": {"filled_shells": {"Si 3p": {"electrons_per_atom": 0.9, "centre_eV": -3.64, "lower_mark_eV": -4.1, "upper_mark_eV": -2.4}, "O 2p": {"electrons_per_atom": 5.3, "centre_eV": -2.09, "lower_mark_eV": -4.4, "upper_mark_eV": -0.5}}, "shares_within_0.3_eV_of_the_valence_band_top_percent": {"O 2p": 96, "Ca 3d": 2, "the rest": 2}, "shares_within_0.3_eV_of_the_conduction_band_bottom_percent": {"Ca 3d": 7, "O 2p": 3, "the rest": 91}, "shares_of_the_highest_filled_state_percent": {"O 2p": 98, "Ca 3d": 1, "the rest": 1}, "shares_of_the_lowest_empty_state_percent": {"Ca 3d": 5, "O 2p": 1, "the rest": 94}}, "ground_state": {"method": "r²SCAN", "program": "our DFT code", "energy_above_hull_meV_per_atom": 40, "magnetic_order": "none"}, "notes_on_the_results": {"notes": ["The rest of the states lies in shells that aren't named, such as most elements' outer s, or in no orbital, as between the atoms. At the conduction-band bottom it is so large that the named shells are a poor description. Most metals' empty p shells aren't projected on, so their neighbours' counts and shares take in part of that weight.", "The remaining notes are on the crystal's structure and ground state.", "The crystal's relaxation began in space group P2_1/c with 28 atoms in the primitive cell, and ended within 0.03 Å of the higher symmetry of space group Pnma.", "The crystal lies 40 meV per atom above another structure of this formula, a measured one (COD 9014595) in space group Pnma too but with its atoms arranged differently."]}, "run_times": {"this_property": ["Our DFT code, r²SCAN single point with density of states, 2 runs (28 atoms, 60 k-points, 528-point k-mesh for the density of states): 47 to 51 s each on 16 vCPUs (AMD EPYC).", "Of these, the runs added for the analysis of the shells (methods run: r²SCAN) used 14 vCPU-minutes.", "Of these, the runs added for the analysis of the band edges (methods run: r²SCAN) used 13 vCPU-minutes.", "A calculation may also rest on runs that weren't added for it."]}}